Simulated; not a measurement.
{"formula": "MoO3", "space_group": "Pc", "property": "spontaneous polarisation and its reversal", "method": {"name": "r²SCAN+rVV10, by the Berry phase along a path from a relaxed non-polar structure, at 0 K", "program": "The DFT code, with our own scripts for that structure, the path, the branch and the barrier", "known_error": "In our tests on 22 ferroelectric phases, the polarisation at 0 K was typically 28% from the one measured at finite temperature and usually too high, by half or more in all five with barriers under 5 meV per atom. At worst it was 6.6 times the measured one in SrBi₂Ta₂O₉ and 3.5 times in Sn₂P₂S₆, or 1.9 and 2.3 times other published values, which we took up only after seeing those misses. No measurement tests the barrier or the field."}, "notes": ["The polarisation by this route is the change from the reference, a non-polar structure halfway to the reversed crystal, on the one branch that the Berry phase follows over 6 points of a path from there to the crystal, which are interpolated and not relaxed. It is the charge that this route carries, and one that moves other atoms, or turns whole molecules, can give another size or the opposite sign.", "The components add as vectors along the cell's oblique axes, and so aren't projections.", "The reference was relaxed with its symmetry held, and is given with its own axes, origin and order of sites.", "The ideal field comes from the path's steepest slope of the energy against the polarisation, with the whole crystal turning over at once. Real crystals switch at far lower fields, by moving the walls between domains, if they don't break down first.", "Of four far references that were found, DFT was given only the two that a learned potential, PET-OMat, chose after relaxing each itself. No value here is the potential's.", "The remaining notes are on the crystal's structure and ground state.", "The gap in r²SCAN+rVV10 is typically 20 to 30% too narrow, by our tests."], "caution": "Some of these results are doubtful; see the notes after them.", "structure": {"cell": {"a": 8.363, "b": 4.878, "c": 5.328, "beta": 112.34}, "sites": [["Mo", "2a", 0, 0.23, 0], ["Mo", "2a", 0.4989, 0.2696, 0.2446], ["O", "2a", -0.024, 0.5398, 0.1695], ["O", "2a", 0.107, -0.0299, 0.8019], ["O", "2a", 0.2937, 0.39, 0.1203], ["O", "2a", 0.482, 0.0244, 0.9339], ["O", "2a", 0.6026, 0.5064, 1.0299], ["O", "2a", 0.8024, 0.0815, 0.8817]], "relaxed_in": "r²SCAN+rVV10", "starting_structure": "a calculated one from the Materials Project"}, "values": {"spontaneous_polarisation_μC_per_cm2": null, "switching_barrier_upper_bound_meV_per_atom": 69.0, "polar_well_depth_upper_bound_meV_per_atom": null, "ideal_switching_field_upper_bound_MV_per_cm": 36.7, "polarisation_by_this_route_μC_per_cm2": 118, "its_components_along_the_axes_μC_per_cm2": {"a": -108, "c": 20.1}, "quanta_between_branches_μC_per_cm2": {"a": 66.6, "c": 42.5}, "shifts_along_the_polarisation_Å": {"Mo1": 0.16, "Mo2": 0.62, "O1": 0.0, "O2": 0.01, "O3": 0.02, "O4": 0.0, "O5": -0.01, "O6": -0.02}, "reference_band_gap_eV": 1.7, "reference_energy_above_the_crystal_meV_per_atom": 51.8, "reference_structure": {"space_group": "P2/c", "cell": {"a": 6.96, "b": 4.821, "c": 5.865, "beta": 107.99}, "sites": [["Mo", "4g", 0.2393, 0.2305, 0.0618], ["O", "2a", 0, 0, 0], ["O", "2f", 0.5, 0.3572, 0.25], ["O", "4g", 0.1692, 0.4657, 0.4026], ["O", "4g", 0.3234, 0.051, 0.8572]]}}, "ground_state": {"method": "r²SCAN+rVV10", "program": "dft", "energy_above_hull_meV_per_atom": 79, "magnetic_order": "none"}, "notes_on_the_results": {"notes": ["The polarisation is given as this route's and not as the crystal's, since another route gives a different one, and might be the easier if the paths were relaxed.", "The shifts of the crystal's sites run from the reference to the crystal, and are measured from the mean of the O atoms. The largest shift in any direction is 0.68 Å, of Mo.", "The path has a hump, 46% of the way from the crystal to the reference. It may be far smaller or absent on a better path, and another route could be easier. Without the hump, the barrier would be the reference's own height.", "The path has a gap at every point that was calculated.", "Another reference, in space group Pnma, lies 20.5 meV per atom above the crystal. Its unrelaxed path's barrier is 229 meV per atom. By that route the polarisation would be 120 μC/cm² along [−0.64 0 −1], since other atoms end in other places, and so more or less charge is carried across the crystal.", "Another reference, in space group P2_1/c, lies 37.0 meV per atom below the crystal, so the crystal is at best metastable. It gives no polarisation, since the electrons' state and its Berry phase couldn't be followed smoothly to it.", "Another reference, in space group Pmma, lies 99.3 meV per atom above the crystal. It gives no polarisation, since the electrons' state and its Berry phase couldn't be followed smoothly to it.", "The calculations for the lowest reference didn't settle, so no depth is given for the polar well.", "The search went on to far references, which take a large shear, or a shift of over 1.2 Å for some atom or 0.56 Å as a root mean square. Their paths' values are printed only for comparison, since a real crystal may well not switch by so long a route.", "A far one, in space group R-3c, lies 21.4 meV per atom above the crystal. Its unrelaxed path's barrier is 700 meV per atom, and it carries 170 μC/cm².", "A far one, in space group R-3c, lies 21.4 meV per atom above the crystal. Its unrelaxed path's barrier is 787 meV per atom, and it carries 170 μC/cm².", "The remaining notes are on the crystal's structure and ground state.", "The crystal's relaxation moved far from the starting structure.", "The crystal lies 79 meV per atom above another structure of this formula, in space group P2_1/c.", "Another structure of this formula, a measured one (COD 9014987) in space group Pnma, lies 55 meV per atom below the crystal."]}, "run_times": {"this_property": ["r²SCAN+rVV10 relaxation, 20 runs (16 atoms): from 6 s (48 k-points, 2 steps) to 21 s (105 k-points, 8 steps) on 16 vCPUs (AMD EPYC), summing to 4.6 min.", "r²SCAN+rVV10 single point, 3 runs (16 atoms, 200 k-points): 7 to 10 s each on 16 vCPUs (AMD EPYC), summing to 24 s.", "r²SCAN+rVV10 single point, 3 runs: from 7 s (8 atoms, 432 k-points) to 17 s (16 atoms, 200 k-points) on 4 vCPUs (AMD EPYC), summing to 34 s.", "r²SCAN+rVV10 single point with band energies, 9 runs: from 7 s (16 atoms, 48 k-points, bands at 50 k-points) to 11 s (16 atoms, 48 k-points, bands at 113 k-points) on 16 vCPUs (AMD EPYC), summing to 79 s.", "r²SCAN+rVV10 single point with band energies, 11 runs: from 8 s (8 atoms, 6×6×6 k-mesh, bands at 10 k-points) to 13 s (16 atoms, 48 k-points, bands at 20 k-points) on 4 vCPUs (AMD EPYC), summing to 2.0 min.", "r²SCAN+rVV10 single point with Berry-phase polarisation, 90 runs (16 atoms): from 24 s (280 k-points) to 67 s (320 k-points) on 16 vCPUs (AMD EPYC), summing to 66 min.", "The learned potential PET-OMat, screening of polarisation-switching paths (16 atoms, 4 paths): 27 s on 4 vCPUs (AMD EPYC).", "Together these used 20 vCPU-hours."]}}